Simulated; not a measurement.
{"formula": "LiBi2Cl7", "space_group": "P-1", "property": "relaxed structure and formation energy", "method": {"name": "r²SCAN+rVV10", "program": "dft"}, "notes": ["The values with spin–orbit coupling rest on a further run, with no atom moved. All the others leave it out. In our tests on four compounds of Pb, formation energies lay 0.12 eV per atom below measured enthalpies on average without the coupling, and 0.03 below with it.", "The hull is built from a list of measured and predicted phases of these elements, in the same method. Most of those were relaxed by a learned potential and then loosely by DFT, which in a few left the potential's cell as it was.", "Without spin–orbit coupling, which lowers free atoms of Tl, Pb, Bi and Po, the cohesive energy is too high.", "A label such as Bi1 counts that element's sites, in the structure's order.", "The formation energy is relative to bcc Li, rhombohedral Bi and Cl₂ molecules.", "Our list of phases has no other structure of this formula, so none was compared.", "Without spin–orbit coupling, the gap in r²SCAN+rVV10 of a compound of Pb, Bi or Po can be far wider than the real one, as it is in PbTe and Bi₂Te₃.", "With spin–orbit coupling a gap in r²SCAN+rVV10 is usually too narrow, so it needn't be nearer the real one than the gap without."], "structure": {"cell": {"a": 7.081, "b": 8.301, "c": 10.635, "alpha": 74.56, "beta": 71.06, "gamma": 74.08}, "sites": [["Li", "2i", 0.1777, 0.39, 0.3838], ["Bi", "2i", 0.0851, 0.2523, 0.9614], ["Bi", "2i", 0.1925, 0.8736, 0.3281], ["Cl", "2i", 0.1227, 0.9676, 0.8385], ["Cl", "2i", 0.1824, 0.5929, 0.5212], ["Cl", "2i", 0.1957, 0.5623, 0.8681], ["Cl", "2i", 0.2177, 0.6231, 0.1845], ["Cl", "2i", 0.2288, 0.0719, 0.4817], ["Cl", "2i", 0.338, 0.1542, 0.1174], ["Cl", "2i", 0.4235, 0.2389, 0.7075]], "relaxed_in": "r²SCAN+rVV10", "before_relaxation": {"source": "a calculated one from the Open Quantum Materials Database", "space_group": "P-1", "cell": {"a": 7.136, "b": 8.322, "c": 10.767, "alpha": 74.61, "beta": 71.61, "gamma": 74.36}, "sites": [["Li", "2i", 0.1765, 0.3897, 0.3951], ["Bi", "2i", 0.0857, 0.2527, 0.9603], ["Bi", "2i", 0.1916, 0.8748, 0.3294], ["Cl", "2i", 0.122, 0.9678, 0.8402], ["Cl", "2i", 0.1816, 0.5959, 0.5242], ["Cl", "2i", 0.2035, 0.5599, 0.8768], ["Cl", "2i", 0.2046, 0.6201, 0.195], ["Cl", "2i", 0.2289, 0.0725, 0.4835], ["Cl", "2i", 0.3334, 0.1524, 0.1186], ["Cl", "2i", 0.4253, 0.2411, 0.7101]]}}, "values": {"formation_energy_eV_per_atom": -1.364, "energy_above_hull_meV_per_atom": 46, "cohesive_energy_eV_per_atom": 2.95, "band_gap_eV": 3.56, "gap_is_direct": false, "least_direct_gap_eV": 3.86, "density_g_per_cm3": 4.01, "volume_Å3_per_atom": 27.89, "magnetic_order": "none", "formation_energy_with_spin_orbit_eV_per_atom": -1.276, "band_gap_with_spin_orbit_eV": 2.74, "least_direct_gap_with_spin_orbit_eV": 2.92, "dimensions_of_bonding": 3, "is_polar": false, "nearest_neighbours_Å": {"Li–Cl": 2.4, "Bi–Cl": 2.56}, "neighbours": {"Li": "4 Cl at 2.40 to 2.54 Å [LiCl₄, with angles of 88 to 149°]", "Bi1": "7 Cl at 2.65 to 2.98 Å", "Bi2": "7 Cl at 2.56 to 3.09 Å", "Cl1": "3 Bi (1 at 2.72, 1 at 2.91 and 1 at 3.09 Å)", "Cl2": "2 Li at 2.40 and 2.52 Å and 1 Bi at 2.66 Å", "Cl3 and Cl6": "2 Bi at 2.65 to 2.92 Å (102 to 106° apart)", "Cl4 and Cl5": "1 Li at 2.46 to 2.54 Å and 2 Bi at 2.72 to 3.00 Å", "Cl7": "2 Bi at 2.56 and 2.98 Å (131° apart)"}, "shortest_distances_of_other_pairs_Å": {"Li–Li": 3.41, "Li–Bi": 3.93}, "lowest_mixture_of_other_formulas": [{"formula": "BiCl3", "space_group": "Cmc2_1", "share_of_atoms": 0.8, "formation_energy_eV_per_atom": -1.23, "structure_is_from": "our own calculations"}, {"formula": "LiCl", "space_group": "Fm-3m", "share_of_atoms": 0.2, "formation_energy_eV_per_atom": -2.126, "structure_is_from": "the Materials Project"}], "energy_above_that_mixture_meV_per_atom": 46}, "notes_on_the_results": {"notes": ["DFT reaches this structure both by itself and after a learned potential has taken the relaxation's first steps. No distortion of lower symmetry was looked for, except any that an order of spins or orbitals brings, so the crystal may be unstable against one.", "Through its 4 Cl, Li shares edges with 1 Li and 2 Bi, and corners with 2 Bi. Through its 7 Cl, Bi1 shares edges with 4 Bi, and corners with 1 Li and 1 Bi. Through its 7 Cl, Bi2 shares edges with 2 Li and 3 Bi, and corners with 1 Li and 1 Bi.", "No moments survive from a start with parallel spins.", "The band gap is indirect, from a point near k = (0.14, 0.5, 0.54) to the zone-boundary point k = (0.5, 0, 0). The least direct gap lies at a point near k = (−0.34, 0.32, 0.16). Here k is in the reciprocal axes of the conventional cell."], "on_the_method": {"known_error": "On compounds with a large volume per atom in our tests, it missed measured formation enthalpies by 0.06 eV per atom and volumes by 1.7% on average. Its competing phases and elements may have used any of our builds. Put on one zero, their energies agreed within 0.13 meV per atom in nine of ten, but about one magnetic run in fifty ended in another state."}}, "run_times": {"relaxation_and_ground_state": ["The learned potential PET-MAD, first guess at the structure, which DFT may not use (20 atoms): 19 s on 4 vCPUs (AMD EPYC).", "r²SCAN+rVV10 single point, 2 runs (20 atoms, 18 k-points, spin-polarised): 5 to 16 s each on 16 vCPUs.", "r²SCAN+rVV10 single point (20 atoms, 12 k-points): 8 s on 4 vCPUs (Intel Xeon 6975P-C).", "r²SCAN+rVV10 relaxation, 3 runs (20 atoms): from 6 s (12 k-points, 6 steps) to 19 s (18 k-points, 10 steps) on 16 vCPUs, summing to 35 s.", "r²SCAN+rVV10 relaxation (20 atoms, 12 k-points, 5 steps): 25 s on 4 vCPUs (Intel Xeon Platinum 8488C).", "r²SCAN+rVV10 single point with band energies, 2 runs (20 atoms, 18 k-points): 6 s (bands at 45 k-points) and 17 s (bands at 94 k-points) on 16 vCPUs (AMD EPYC).", "r²SCAN+rVV10 single point with band energies (20 atoms, 18 k-points, bands at 59 k-points): 3 s on one H100 GPU.", "r²SCAN+rVV10+SOC single point with band energies (20 atoms, 12 k-points, bands at 14 k-points): 61 s on 4 vCPUs (Intel Xeon 6975P-C).", "r²SCAN+rVV10+SOC single point with band energies (20 atoms, 12 k-points, with a search for the band edges over many further k-points): 11 s on 16 vCPUs (AMD EPYC).", "Together these used 32 vCPU-minutes and 3 s of an H100."]}}